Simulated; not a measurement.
{"formula": "K2RuCl2F4", "space_group": "C2/m", "property": "magnetic ordering temperature, exchange couplings and magnons", "method": {"name": "r²SCAN fit to collinear orders' energies, with a classical Monte Carlo", "program": "The DFT code and UppASD 6.0.2", "known_error": "On insulators in our tests, it came within a quarter of the measured ordering temperature for 8 of 17, and was mostly too high."}, "notes": ["These values belong to the calculated collinear order, which may well not be the real one, and another order would have others.", "The couplings are from the energies of collinear orders, with the relaxed crystal held. 14 runs were made, in cells of up to 72 atoms. The k-meshes have 18 to 32 points.", "The model leaves out anisotropy, which can hold a collinear order against a small gain.", "The Curie–Weiss temperature is much rougher than an ordering temperature, and can have the wrong sign where couplings compete.", "A coupling's neighbours are the number of such pairs that an atom of its first site has, on average.", "With the same couplings, quantum spins S would have mean-field and Curie–Weiss temperatures (S + 1)/S times as large as these classical ones.", "The remaining notes are on the crystal's structure and ground state.", "The crystal's structure is within 0.1 Å of space group I4/m.", "r²SCAN can choose the wrong magnetic order, or give one to a crystal that really has none."], "caution": "Some of these results are doubtful; see the notes after them.", "structure": {"cell": {"a": 9.46, "b": 8.723, "c": 6.687, "beta": 134.7}, "sites": [["K", "4g", 0, 0.2495, 0], ["Ru", "2c", 0, 0, 0.5], ["Cl", "4h", 0, 0.2691, 0.5], ["F", "4i", 0.0556, 0, 0.2734], ["F", "4i", 0.2818, 0, 0.8251]], "relaxed_in": "r²SCAN", "starting_structure": "a calculated one from the Alexandria database"}, "values": {"neel_temperature_K": null, "mean_field_temperature_K": null, "curie_weiss_temperature_K": -0.78, "model_keeps_the_order": false, "magnon_bandwidth_meV": null, "mean_spins_with_what_they_induce_μB": {"Ru": 2.0}, "chief_couplings": [{"pair": "Ru–Ru", "distance_Å": 6.44, "neighbours": 4, "spins": "75% opposed", "J_meV": -0.08}, {"pair": "Ru–Ru", "distance_Å": 6.44, "neighbours": 4, "spins": "25% opposed", "J_meV": 0.02}, {"pair": "Ru–Ru", "distance_Å": 6.69, "neighbours": 2, "spins": "opposed", "J_meV": 0.03}, {"pair": "Ru–Ru", "distance_Å": 6.72, "neighbours": 2, "spins": "half opposed", "J_meV": 0.0}, {"pair": "Ru–Ru", "distance_Å": 8.72, "neighbours": 2, "spins": "half opposed", "J_meV": -0.02}]}, "ground_state": {"method": "r²SCAN", "program": "dft", "energy_above_hull_meV_per_atom": 0, "magnetic_order": "antiferromagnetic", "kind_of_order_is_decided_in_this_method": false}, "notes_on_the_results": {"notes": ["They are fitted to E = −Σ J e·e over pairs of unit vectors, so a positive J favours parallel spins. There are 7 couplings, out to 8.7 Å, which take in those of longer bonds. The fit misses the energies by 0.00 meV per spin, where those energies span 0.41 meV per spin. One of the orders lies 0.08 meV per spin below the calculated order.", "All of one atom's couplings add up to: Ru +0.14 meV. In such a sum each counts as positive where it favours this order. In the model, parallel spins lie 0.17 meV per spin above this order, with the structure held.", "Cooled in UppASD, the model ends in another collinear order, 0.08 meV per spin below this order. That gain is 54.8% of the cooled state's energy. In that state the Ru–Ru pairs at 6.44 Å that are opposed in this order have a mean cosine of −0.50, and the Ru–Ru pairs at 6.44 Å that are parallel in this order have a mean cosine of +0.50.", "In a classical Monte Carlo (UppASD) the cooled state orders at 0.71 K, against 1.2 K in mean field. Since that state isn't the collinear order that was calculated, neither of its temperatures is given as a value.", "The remaining notes are on the crystal's structure and ground state.", "The crystal's relaxation began in space group I4/mmm with 9 atoms in the primitive cell, and didn't keep that symmetry.", "The magnetic order is undecided, since the lowest states are too close to rank with confidence.", "The gap depends on the order: in r²SCAN and on the same k-points, another state, with a net moment of 2.0 μB per formula unit, has a gap that is 0.06 eV narrower.", "Without a U, the gap in r²SCAN of a compound with moments on an open d shell can be several times too narrow.", "The ground state leaves out spin–orbit coupling, which is strong on Ru, and can change or remove the moments, and with them the order and any gap."]}, "run_times": {"this_property": ["r²SCAN single point, 14 runs (spin-polarised): from 42 s (36 atoms, 32 k-points) to 3.9 min (72 atoms, 18 k-points) on 16 vCPUs (Intel Xeon), summing to 25 min.", "UppASD, classical Heisenberg Monte Carlo temperature scan with the model's ground state (4 spins and 28 couplings per cell, supercells of some thousands of spins): 24 s on 16 vCPUs (Intel Xeon).", "Together these used 6.8 vCPU-hours."]}}